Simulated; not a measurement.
{"material": "amorphous La₆₄Si₁₈Zr₁₈ oxide", "family": "amorphous high-κ oxides", "design": {"base": "La", "second": "Si", "second_percent": 18, "third": "Zr", "third_percent": 18, "fourth": null, "fourth_percent": 0, "nitrogen": 0}, "nominal_atomic_percent": {"La": 23.88, "O": 62.69, "Si": 6.72, "Zr": 6.72}, "method": "One cell of this glass, which learned potentials quenched from the melt and DFT then relaxed. One cell's values scatter about the glass's. Springs kept the hot anions from pairing. So fast a quench leaves more disorder than a real glass has, and the composition may really crystallise or unmix. VASP then calculated the cells in r²SCAN+rVV10 at one k-point, without spin. A cell counts as relaxed if no force is over 0.15 eV/Å. A learned potential proposes how the ions follow a strain or a field, and directions in which it slides are pinned. That can leave one cell's modulus a fifth too high. The moduli are Voigt's averages, an upper bound. Neighbours are counted within 1.32 times the cation's usual distance to its three nearest anions, and their means are over the cations. The mean bond length averages each kind of bond's median. The formation energy is from the elements' crystals and molecules, whose runs had their own cutoff and k-meshes, with no correction. The electrons' responses are plain r²SCAN's. The spectrum is of independent electrons on a finer mesh, with the empty bands raised by HSE06's shift. Tauc's line is fitted where α is 30,000 to 200,000 per cm, and no gap is given where it ends well below the cells' lowest transitions. The index is at 633 nm, from ε∞ in a finite field, with that spectrum's dispersion.", "check_against_measurements": {"summary": "Against measurements on dense films and bulk glasses of oxides and oxynitrides, this method's mean error, and its root-mean-square error in a change, were: density 1% low and 5% (45 cases); Young's modulus 18% low and 21% (29 cases); index 1% high and 3% (34 cases); dielectric constant κ 3% low and 37% (76 cases); Tauc gap 13% low and 23% (31 cases, and 1 with no value). Over amorphous materials of all sorts, they were 1% high and 2% for 50 bond lengths, and 1% high and 13% for 53 coordination numbers. No formation energy or thermal conductivity was compared.", "properties": {"density": {"bar": "met", "least_change_taken_as_resolved": "12%"}, "Young's modulus": {"bar": "missed, with an error in a change of 21% (23% among films), against a bar of 11% and 64% for predicting no change", "least_change_taken_as_resolved": "26%"}, "refractive index": {"bar": "missed, with an error in a change of 4.1% among films, against a bar of 3.5% and 19% for predicting no change", "least_change_taken_as_resolved": "7%"}, "dielectric constant κ": {"bar": "missed, with an error in a change of 37% (45% among films), against a bar of 15% and 90% for predicting no change", "least_change_taken_as_resolved": "57%"}, "Tauc gap": {"bar": "missed, with an error in a change of 23%, against a bar of 9% and 39% for predicting no change", "least_change_taken_as_resolved": "26%"}, "mean bond length": {"bar": "missed, with an error in a change of 2.7% among films, against a bar of 2% and 22% for predicting no change", "least_change_taken_as_resolved": "4%"}, "mean coordination number": {"bar": "missed, with an error in a change of 13% (15% among films), against a bar of 10% and 69% for predicting no change", "least_change_taken_as_resolved": "17%"}}}, "known_limit": "In the comparison with measurements, five of nine films with much La or Zr had a calculated κ of 1.6 to 1.8 times the measured one, though two of LaLuO₃ had a third too little. So a rise in κ that comes from adding either may not be real.", "atoms_in_the_cell": {"La": 24, "O": 62, "Si": 6, "Zr": 7}, "density_g_per_cm3": 5.674, "youngs_modulus_gpa": 77.284, "mean_coordination": 6.405, "mean_bond_length_angstrom": 2.339, "formation_energy_ev_per_atom": -3.619, "static_dielectric_constant": 21.058, "refractive_index": 2.016, "tauc_gap_ev": 5.283, "bulk_modulus_gpa": 75.624, "shear_modulus_gpa": 29.061, "electronic_dielectric_constant": 3.949, "hse06_gap_between_levels_at_gamma_ev": 4.916, "failures": [], "structure_from_the_learned_potential": {"cubic_cell_side_angstrom": 11.449, "positions_angstrom": {"La": [[5.913, 7.52, 0.815], [7.913, 4.236, 1.056], [11.0, 4.374, 1.973], [0.268, 7.893, 8.453], [1.977, 3.63, 3.988], [10.913, 4.643, 9.675], [8.334, 9.538, 9.548], [2.436, 9.833, 6.101], [4.627, 6.97, 9.026], [0.697, 10.768, 2.583], [6.373, 0.594, 6.956], [8.201, 9.682, 2.238], [4.479, 5.869, 5.578], [5.992, 0.809, 10.907], [4.464, 0.816, 3.675], [8.429, 1.515, 4.177], [4.525, 3.876, 0.974], [6.122, 9.295, 5.118], [2.257, 6.582, 0.584], [6.848, 3.601, 8.659], [9.737, 9.72, 6.139], [10.155, 4.174, 6.268], [11.138, 7.262, 4.039], [2.889, 2.018, 8.625]], "O": [[6.788, 2.841, 2.776], [6.483, 3.14, 11.014], [6.861, 7.682, 9.153], [8.897, 8.425, 4.364], [2.488, 1.471, 4.801], [8.15, 2.611, 7.001], [0.232, 6.575, 1.783], [7.443, 9.895, 7.045], [8.186, 0.258, 0.617], [8.724, 5.151, 8.399], [4.319, 5.902, 11.124], [2.929, 6.205, 3.602], [2.142, 4.225, 1.417], [2.619, 4.333, 6.256], [10.398, 10.915, 8.644], [3.967, 8.2, 4.813], [10.621, 9.048, 10.482], [1.637, 8.575, 3.71], [0.101, 2.334, 5.383], [0.351, 5.554, 7.404], [10.834, 0.467, 0.415], [5.248, 1.831, 8.516], [6.064, 2.258, 5.143], [6.535, 7.17, 5.903], [4.384, 3.539, 3.595], [3.146, 10.605, 2.847], [1.72, 9.797, 9.068], [3.915, 11.092, 10.12], [3.55, 8.594, 10.652], [0.362, 8.541, 6.253], [9.721, 0.103, 2.737], [10.612, 2.808, 8.262], [9.249, 0.483, 6.119], [4.582, 10.982, 5.719], [4.478, 0.796, 1.255], [9.024, 5.594, 2.934], [6.468, 4.864, 4.583], [9.686, 5.545, 0.138], [0.02, 4.933, 4.274], [1.695, 10.394, 0.425], [3.353, 2.602, 10.892], [9.399, 2.423, 1.795], [10.468, 8.857, 2.037], [4.024, 9.216, 8.098], [0.489, 6.717, 10.507], [9.381, 8.069, 8.003], [1.247, 1.772, 2.262], [2.782, 6.564, 7.525], [2.048, 4.291, 8.866], [6.192, 5.446, 1.682], [0.02, 3.338, 11.386], [0.54, 11.107, 4.976], [8.326, 8.182, 0.329], [6.654, 7.94, 3.073], [1.245, 1.147, 10.037], [5.77, 9.893, 0.673], [7.053, 11.193, 3.949], [3.678, 8.142, 1.972], [5.856, 5.435, 7.741], [7.833, 0.668, 9.048], [1.622, 0.636, 7.075], [8.978, 6.14, 5.798]], "Si": [[3.064, 7.828, 3.481], [9.527, 0.886, 1.274], [3.329, 9.731, 9.468], [5.956, 3.438, 4.027], [1.099, 1.076, 5.599], [1.95, 5.148, 7.502]], "Zr": [[1.582, 2.233, 0.355], [10.321, 7.546, 0.445], [7.77, 6.536, 4.142], [7.819, 6.735, 7.544], [3.751, 10.294, 0.951], [9.497, 1.216, 7.986], [0.344, 10.85, 10.325]]}}, "structure_relaxed_by_dft": {"cubic_cell_side_angstrom": 11.453, "positions_angstrom": {"La": [[5.923, 7.536, 0.802], [7.923, 4.261, 1.073], [11.004, 4.368, 1.966], [0.259, 7.89, 8.457], [1.984, 3.636, 3.982], [10.912, 4.642, 9.686], [8.341, 9.537, 9.591], [2.44, 9.829, 6.093], [4.607, 6.963, 9.042], [0.697, 10.762, 2.576], [6.358, 0.593, 6.962], [8.222, 9.685, 2.239], [4.484, 5.874, 5.592], [5.989, 0.83, 10.901], [4.473, 0.818, 3.672], [8.433, 1.5, 4.18], [4.53, 3.887, 0.964], [6.118, 9.294, 5.119], [2.254, 6.582, 0.594], [6.861, 3.607, 8.645], [9.726, 9.714, 6.154], [10.153, 4.17, 6.273], [11.168, 7.239, 4.057], [2.88, 2.031, 8.63]], "O": [[6.809, 2.852, 2.781], [6.508, 3.167, 11.003], [6.844, 7.679, 9.183], [8.916, 8.417, 4.364], [2.49, 1.484, 4.795], [8.182, 2.625, 6.972], [0.239, 6.567, 1.79], [7.429, 9.893, 7.043], [8.195, 0.243, 0.598], [8.718, 5.155, 8.426], [4.32, 5.911, 11.129], [2.912, 6.2, 3.608], [2.154, 4.21, 1.423], [2.628, 4.332, 6.259], [10.396, 10.922, 8.642], [3.97, 8.195, 4.814], [10.62, 9.067, 10.498], [1.639, 8.583, 3.708], [0.084, 2.328, 5.407], [0.346, 5.55, 7.41], [10.843, 0.469, 0.407], [5.244, 1.848, 8.511], [6.08, 2.253, 5.146], [6.535, 7.171, 5.914], [4.392, 3.544, 3.599], [3.168, 10.596, 2.856], [1.709, 9.8, 9.066], [3.921, 11.096, 10.093], [3.533, 8.596, 10.66], [0.36, 8.55, 6.269], [9.729, 0.102, 2.737], [10.589, 2.809, 8.298], [9.248, 0.47, 6.118], [4.583, 10.986, 5.723], [4.486, 0.798, 1.261], [9.026, 5.592, 2.95], [6.472, 4.875, 4.587], [9.685, 5.548, 0.134], [0.018, 4.925, 4.278], [1.716, 10.443, 0.421], [3.381, 2.577, 10.898], [9.396, 2.422, 1.775], [10.484, 8.857, 2.035], [4.005, 9.19, 8.093], [0.487, 6.732, 10.517], [9.374, 8.07, 8.026], [1.238, 1.768, 2.27], [2.778, 6.579, 7.52], [2.06, 4.304, 8.876], [6.191, 5.457, 1.685], [0.038, 3.34, 11.391], [0.543, 11.113, 4.96], [8.33, 8.178, 0.336], [6.666, 7.955, 3.077], [1.237, 1.167, 10.035], [5.776, 9.903, 0.62], [7.049, 11.187, 3.937], [3.68, 8.143, 1.97], [5.84, 5.436, 7.736], [7.82, 0.669, 9.053], [1.64, 0.627, 7.07], [8.98, 6.146, 5.817]], "Si": [[3.064, 7.825, 3.48], [9.533, 0.879, 1.267], [3.32, 9.727, 9.464], [5.966, 3.443, 4.034], [1.103, 1.075, 5.594], [1.952, 5.154, 7.503]], "Zr": [[1.601, 2.224, 0.367], [10.327, 7.55, 0.449], [7.781, 6.55, 4.155], [7.813, 6.74, 7.57], [3.759, 10.308, 0.949], [9.487, 1.214, 7.982], [0.336, 10.871, 10.308]]}}, "run_times": ["melt and quench on the learned potential PET-MAD-S 1.6 (with VASP's single points, to correct its pressure), 6 runs (99 to 102 atoms): 3,969 to 7,747 s each on 4 vCPUs (AMD EPYC, Intel Xeon).", "r²SCAN+rVV10 relaxation in VASP, 6 runs (99 to 102 atoms): 460 to 2,014 s each on 16 vCPUs (AMD EPYC, Intel Xeon).", "r²SCAN response to a field in VASP, 4 runs (99 to 102 atoms): 2,842 to 5,243 s each on 16 vCPUs (AMD EPYC, Intel Xeon).", "r²SCAN+rVV10 force constants in VASP, 4 runs (99 to 102 atoms): 1,135 to 3,168 s each on 16 vCPUs (AMD EPYC).", "r²SCAN+rVV10 elastic constants in VASP, 6 runs (99 to 102 atoms): 1,913 to 5,215 s each on 16 vCPUs (AMD EPYC, Intel Xeon).", "HSE06 levels in VASP, 4 runs (99 to 102 atoms): 442 to 723 s each on 16 vCPUs (AMD EPYC, Intel Xeon).", "r²SCAN optical spectrum in VASP, 4 runs (99 to 102 atoms): 1,333 to 1,672 s each on 16 vCPUs (AMD EPYC, Intel Xeon)."]}